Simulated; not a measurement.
{"formula": "Cs2SrBrCl3", "space_group": "Immm", "property": "orbital make-up of the electronic states", "method": {"name": "r²SCAN+rVV10, with Löwdin's projections of the states", "program": "our DFT code", "known_error": "In our tests on 61 crystals, our DFT code and VASP agreed within 0.05 eV on a centre and 1 point on a share nine times in ten, but another choice of orbitals often changes a share by 10 to 60% of itself, and typically moves a centre by 0.1 eV, or by 0.3 for an early metal's d and 0.7 for a metal's p."}, "notes": ["Our DFT code projects the states on free atoms' orbitals, made orthogonal by Löwdin's method, and our own script averages over energy, so counts and shares are approximate.", "A shell's centre is the mean energy of the middle 80% of its filled states, over all its element's atoms, and its marks are the means around their 10% and 90% points. Its count includes its share of the bonds, so a formally empty shell has one too.", "Energies are from the valence-band top, and states are counted down to −17 eV. A shell may have gaps between its marks, so its centre is a mean and needn't be a level. Weight in a distant band can pull a mark far out, and the centre too.", "The shares of the highest filled and the lowest empty state are means over any states that are degenerate with them. Those within 0.3 eV can differ, since a flatter band nearby can outweigh that state.", "The empty d shell of Sr is projected on for the shares, and not for the counts.", "The empty d shell of Cs isn't projected on, so the other atoms' shares take in part of that weight.", "The d shell of Sr is wide enough to take in part of the neighbours' states, so its weight in the filled states can be too high.", "These states are calculated without spin–orbit coupling, which would split Br 4p and Cs 5p.", "The remaining notes are on the crystal's structure and ground state.", "The gap of a halide in r²SCAN+rVV10 is typically 25 to 35% too narrow, by our tests."], "caution": "Some of these results are doubtful; see the notes after them.", "structure": {"cell": {"a": 5.597, "b": 5.846, "c": 17.322}, "sites": [["Cs", "4i", 0, 0, 0.3571], ["Sr", "2a", 0, 0, 0], ["Br", "2d", 0.5, 0, 0.5], ["Cl", "2b", 0, 0.5, 0.5], ["Cl", "4i", 0, 0, 0.1641]], "relaxed_in": "r²SCAN+rVV10", "starting_structure": "a calculated one from the Alexandria database"}, "values": {"filled_shells": {"Cs 5p": {"electrons_per_atom": 6.0, "centre_eV": -6.21, "lower_mark_eV": -6.3, "upper_mark_eV": -6.2}, "Br 4p": {"electrons_per_atom": 5.8, "centre_eV": -0.92, "lower_mark_eV": -1.6, "upper_mark_eV": -0.3}, "Cl 3p": {"electrons_per_atom": 5.8, "centre_eV": -0.61, "lower_mark_eV": -1.5, "upper_mark_eV": -0.1}}, "shares_within_0.3_eV_of_the_valence_band_top_percent": {"Cl 3p": 88, "Br 4p": 9, "Sr 4d": 1, "the rest": 2}, "shares_within_0.3_eV_of_the_conduction_band_bottom_percent": {"Cl 3p": 1, "Sr 4d": 1, "the rest": 98}, "shares_of_the_highest_filled_state_percent": {"Cl 3p": 82, "Br 4p": 17}, "shares_of_the_lowest_empty_state_percent": {"Sr 4d": 1, "the rest": 99}}, "ground_state": {"method": "r²SCAN+rVV10", "program": "our DFT code", "energy_above_hull_meV_per_atom": 75, "magnetic_order": "none"}, "notes_on_the_results": {"notes": ["The highest energy at which Cs 5p holds most of the states is −6.13 eV, and the next band begins 3.90 eV above that.", "The rest of the states lies in shells that aren't named, such as most elements' outer s, or in no orbital, as between the atoms. At the conduction-band bottom it is so large that the named shells are a poor description. Most metals' empty p shells aren't projected on, so their neighbours' counts and shares take in part of that weight."]}, "run_times": {"this_property": ["Our DFT code, r²SCAN+rVV10 single point with density of states, 2 runs (7 atoms, 5×5×5 k-mesh, 11×11×11 k-mesh for the density of states): 18 to 28 s each on 16 vCPUs (Intel Xeon).", "Of these, the runs added for the analysis of the shells (methods run: r²SCAN+rVV10) used 4.8 vCPU-minutes.", "Of these, the runs added for the analysis of the band edges (methods run: r²SCAN+rVV10) used 7.5 vCPU-minutes.", "A calculation may also rest on runs that weren't added for it."]}}